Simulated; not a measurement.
{"formula": "K3LiCe3S8", "space_group": "R-3m", "property": "effective masses", "method": {"name": "r²SCAN+rVV10 without spin–orbit coupling or phonons, as the bare bands' conductivity masses, averaged over each edge's carriers at 300 K", "program": "The DFT code and BoltzTraP2 26.3.1"}, "notes": ["A carrier's mass is the harmonic mean over directions.", "The distance to the next band is the least at one k-point, among the states within 0.1 eV of the edge.", "A density-of-states mass gives the effective density of states at 300 K, and can lie under the conductivity mass where a band isn't parabolic.", "Values are capped at 50 mₑ. A heavier mass is only rough, and the interpolation's noise can make it far too light.", "Coordinates of k are in the reciprocal axes of the conventional cell.", "The remaining notes are on the crystal's structure and ground state.", "r²SCAN leaves the 4f electron of trivalent Ce at the Fermi level, which can make an insulator a metal. A partly filled 4f shell has several states in r²SCAN, and a calculation can end in one that is up to 0.1 eV per atom above the lowest."], "caution": "Some of these results are doubtful; see the notes after them.", "values": {"electron_mass_mₑ": "over 50", "electron_masses_by_direction_mₑ": {"in the ab plane": "over 50", "along c": "over 50"}, "electron_density_of_states_mass_mₑ": 32, "effective_density_of_conduction_states_at_300_K_per_cm3": 4.6e+21, "conduction_bottom_at": "zone-boundary point k = (0, 0, 1.5)", "distance_to_the_next_conduction_band_eV": 0.0, "hole_mass_mₑ": 2.4, "hole_masses_by_direction_mₑ": {"in the ab plane": 2.0, "along c": 4.6}, "hole_density_of_states_mass_mₑ": 4.9, "effective_density_of_valence_states_at_300_K_per_cm3": 2.7e+20, "valence_top_at": "zone-boundary point k = (0, 0.5, 1)", "distance_to_the_next_valence_band_eV": 0.05}, "structure": {"cell": {"a": 8.101, "c": 21.698}, "sites": [["K", "9d", 0.5, 0, 0.5], ["Li", "3a", 0, 0, 0], ["Ce", "9e", 0.5, 0, 0], ["S", "6c", 0, 0, 0.2635], ["S", "18h", 0.1616, 0.8384, 0.6016]], "relaxed_in": "r²SCAN+rVV10", "starting_structure": "a calculated one from the Alexandria database"}, "ground_state": {"method": "r²SCAN+rVV10", "program": "dft", "energy_above_hull_meV_per_atom": 83, "magnetic_order": "none"}, "notes_on_the_results": {"notes": ["Electrons, whose edge lies at the zone-boundary point k = (0, 0, 1.5): 59 mₑ in the ab plane and 2300 along c, with a harmonic mean of 87. Their density-of-states mass, with all bands and valleys, is 32.3 mₑ. At the edge's own wavevector, the next band lies 0.03 eV higher. Among the states within 0.1 eV of the edge, that vertical distance falls to zero.", "The gap of these bands, 1.04 eV, is well under HSE06's with spin–orbit coupling, 1.80, so their edges may be other states than the real ones, or have other shapes.", "The conduction band may be cerium's 4f, which r²SCAN misplaces.", "The remaining notes are on the crystal's structure and ground state.", "At its size, the gap in r²SCAN+rVV10 is typically 20 to 40% too narrow, by our tests, and can be under half the real one.", "Its Ce comes out tetravalent, with no moment, which is doubtful in a compound without N, O, F or Cl: in our tests Ce was trivalent in all 30 such compounds that had a gap and a measured structure, though most of their formulas ask for that. So the real crystal, if it exists, may have moments on Ce, and then a narrower gap or none, whatever the method's usual error."], "on_the_method": {"known_error": "We have no test on bands as narrow as its electrons', whose masses depend strongly on the functional, and whose real carriers often hop as small polarons."}}, "run_times": {"this_property": ["r²SCAN+rVV10 single point with band energies (15 atoms, 3×3×3 k-mesh, bands at 19 k-points): 18 s on 4 vCPUs (Intel Xeon).", "r²SCAN+rVV10 single point with band energies, 4 runs (15 atoms, 3×3×3 k-mesh): from 13 s (bands at 136 k-points) to 51 s (bands at 320 k-points) on 16 vCPUs (Intel Xeon), summing to 2.1 min.", "BoltzTraP2, band interpolation and Boltzmann transport (15 atoms, 20 bands, 245 irreducible k-points): 5 s on 4 vCPUs (AMD EPYC).", "Together these used 35 vCPU-minutes."]}}